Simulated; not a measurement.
{"formula": "C12H14Cl2N4Pd2", "space_group": "P2_1/c", "property": "band gap", "method": {"name": "HSE06, without phonons or spin–orbit coupling, but for the values that name the coupling", "program": "dft", "known_error": ""}, "notes": ["HSE06's band edges were sought on its k-mesh, at points where the ground state's bands lie at or near their edges, and where its own levels pointed to a narrower gap. So a place that symmetry doesn't fix is usually taken from those bands, and is only rough.", "Coordinates of k are in the reciprocal axes of the conventional cell."], "values": {"band_gap_eV": 2.02, "gap_type": "indirect", "valence_top_at": "zone-boundary point k = (0.5, 0, −0.5)", "conduction_bottom_at": "zone-boundary point k = (0, 0.5, 0.5)", "least_direct_gap_eV": 2.23, "least_direct_gap_at": "near k = (0.4, 0, −0.5)", "band_gap_with_spin_orbit_eV": 2.0}, "structure": {"cell": {"a": 4.361, "b": 17.087, "c": 9.237, "beta": 94.76}, "sites": [["Pd", "4e", 0.1647, 0.1294, 0.4313], ["C", "4e", 0.2826, 0.0118, 0.6439], ["C", "4e", 0.2672, 0.5849, 0.6758], ["C", "4e", 0.3642, 0.0897, 0.6135], ["C", "4e", 0.3413, 0.5073, 0.651], ["C", "4e", 0.4106, 0.6255, 0.7942], ["C", "4e", 0.4334, 0.5298, 0.2592], ["N", "4e", 0.0511, 0.5224, 0.0536], ["N", "4e", 0.4113, 0.2321, 0.4521], ["H", "4e", 0.0936, 0.6144, 0.6043], ["H", "4e", 0.2236, 0.0251, 0.0623], ["H", "4e", 0.3546, 0.2368, 0.0407], ["H", "4e", 0.3606, 0.2348, 0.8616], ["H", "4e", 0.3352, 0.6849, 0.8122], ["H", "4e", 0.3689, 0.5896, 0.2794], ["H", "4e", 0.3573, 0.7224, 0.0387], ["Cl", "4e", 0.015, 0.688, 0.3046]], "relaxed_in": "r²SCAN+rVV10", "starting_structure": "a measured one from the Crystallography Open Database"}, "ground_state": {"method": "r²SCAN+rVV10", "program": "dft", "energy_above_hull_meV_per_atom": 231, "band_gap_eV": 1.39, "magnetic_order": "none"}, "notes_on_the_results": {"notes": ["The gap with spin–orbit coupling is HSE06's, less the 0.02 eV that the coupling takes from the gap in r²SCAN on this structure.", "The remaining notes are on the crystal's structure and ground state.", "Its volume ends 5% smaller than in the measured structure from which it began. The calculation leaves out thermal and zero-point expansion."]}, "run_times": {"this_property": ["HSE06 single point with band energies (68 atoms, 12 k-points, bands at 6 k-points): 87 s on 32 vCPUs (Intel Xeon).", "r²SCAN single point, 2 runs (68 atoms): 12 s (16 k-points) and 37 s (64 k-points) on 16 vCPUs (Intel Xeon).", "r²SCAN single point with band energies, 3 runs (68 atoms, 16 k-points): from 12 s (bands at 38 k-points) to 23 s (bands at 42 k-points) on 16 vCPUs, summing to 47 s.", "r²SCAN+SOC single point with band energies (68 atoms, 16 k-points, with a search for the band edges over many further k-points): 23 s on 16 vCPUs (AMD EPYC).", "Together these used 78 vCPU-minutes.", "Of these, the runs added for a study of the band edges with spin–orbit coupling (methods run: r²SCAN, r²SCAN+SOC) used 32 vCPU-minutes.", "A calculation may also rest on runs that weren't added for it."]}}